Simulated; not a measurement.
{"formula": "WOF4", "space_group": "P-1", "property": "relaxed structure and ground state", "method": {"name": "B3LYP", "program": "dft", "in_general": "The crystal is relaxed with density functional theory in a plane-wave PAW code, using B3LYP, a hybrid functional that was fitted to molecules, with a fifth of exact exchange, with spin. DFT starts from a learned potential's guess (PET-MAD or PET-OMat) where that lies near the starting structure, and from the starting structure too where the guess goes far. A few collinear magnetic orders are tried wherever a moment survives, and the relaxation keeps the starting symmetry unless such an order lowers it. All this is at 0 K, for perfectly ordered crystals, without zero-point energy, spin–orbit coupling, a Hubbard U or long-range dispersion forces. Here r²SCAN relaxes each crystal first and searches its magnetic orders. B3LYP then relaxes it again on a coarser k-mesh, and its energy is corrected to the usual mesh by the change that r²SCAN shows between the two. In HSE06, where we tested it, that leaves an error of about 2 meV per atom in an insulator, and up to 20 in a metal. Where both functionals give a crystal no moments and a gap of over 0.15 eV, and r²SCAN shows that the coarser mesh displaces its structure, that is corrected in the same way.", "caveats": ["The real crystal has rings of four W joined through F, with O and F mixed on outer sites. This is an ordered model of it, in P-1."]}, "caution": "Some of these results are doubtful; see the notes after them.", "structure": {"cell": {"a": 6.182, "b": 9.922, "c": 12.277, "alpha": 110.14, "beta": 91.19, "gamma": 93.34}, "sites": [["W", "2i", 0.0296, 0.1695, 0.3357], ["W", "2i", 0.1978, 0.749, 0.3205], ["O", "2i", 0.1233, 0.1499, 0.2048], ["O", "2i", 0.2695, 0.5841, 0.3064], ["F", "2i", 0.0952, 0.285, 0.7216], ["F", "2i", 0.0674, 0.6482, 0.6221], ["F", "2i", 0.1005, 0.8081, 0.4788], ["F", "2i", 0.0928, 0.9838, 0.3447], ["F", "2i", 0.2766, 0.2389, 0.4311], ["F", "2i", 0.2518, 0.911, 0.7014], ["F", "2i", 0.2589, 0.7564, 0.1765], ["F", "2i", 0.5526, 0.1379, 0.6142]], "relaxed_in": "B3LYP", "starting_structure": "a guess, made by exchanging O and F in an entry of the Crystallography Open Database", "before_relaxation": {"space_group": "P-1", "cell": {"a": 5.15, "b": 8.676, "c": 8.676, "alpha": 112.42, "beta": 93, "gamma": 93}, "sites": [["W", "2i", 0, 0.2059, 0.2941], ["W", "2i", 0.2649, 0.7368, 0.2368], ["O", "2i", 0.1081, 0.1684, 0.1078], ["O", "2i", 0.3448, 0.5554, 0.228], ["F", "2i", 0.0782, 0.3331, 0.8331], ["F", "2i", 0.1081, 0.6078, 0.6684], ["F", "2i", 0.1285, 0.7816, 0.4734], ["F", "2i", 0.1285, 0.9734, 0.2816], ["F", "2i", 0.3103, 0.2844, 0.4224], ["F", "2i", 0.3103, 0.9224, 0.7844], ["F", "2i", 0.3448, 0.728, 0.0554], ["F", "2i", 0.4419, 0.1355, 0.6355]]}}, "values": {"volume_Å3_per_atom": 29.38, "density_g_per_cm3": 2.6, "formation_energy_eV_per_atom": -2.786, "band_gap_eV": 6.77, "least_direct_gap_eV": 6.77, "magnetic_order": "none"}, "notes_on_the_results": {"notes": ["Relaxed WOF₄: space group P-1, 24 atoms in the primitive cell, 29.38 Å³ per atom, 2.60 g/cm³", "Neighbours: W1 and W2 have 1 O at 1.67 Å and 5 F (4 at 1.84 to 1.95 and 1 at 2.37 to 2.38 Å) [WOF₅ octahedron, uneven bonds, angles 78 to 102°]. O1 and O2 have 1 W at 1.67 Å. F1, F2, F5, F6, F7 and F8 have 1 W at 1.84 to 1.85 Å. F3 and F4 have 2 W (1 at 1.94 to 1.95 and 1 at 2.37 to 2.38 Å) (169° apart).", "The strongest bonds, judged by their lengths, form separate W₄O₄F₁₆ groups, and the shortest contact between those is F–F at 3.20 Å.", "DFT ends in this structure both from the starting structure and from a learned potential's guess. Those two relaxations were in r²SCAN, from whose result B3LYP went on.", "Formation energy: −2.786 eV per atom, from bcc W (space group Im-3m), O₂ molecules and F₂ molecules.", "Magnetism: no moments.", "r²SCAN had relaxed the crystal to 14.74 Å³ per atom.", "Band gap (B3LYP): 6.77 eV, direct, at the zone-boundary point k = (0.5, 0, 0). The conduction bands are as low at a point near k = (0.22, 0.25, 0.14), to within 0.01 eV. On this structure r²SCAN's gap is 5.19 eV, and direct. Here k is in the reciprocal axes of the conventional cell."], "on_the_method": {"caveats": ["Its layers, chains or molecules are all but unbound in this functional, so its volume probably depends on where the relaxation stopped."]}}, "run_times": {"this_calculation": ["The learned potential PET-MAD, first guess at the structure, which DFT may not use (24 atoms): 15 s on 4 vCPUs (AMD EPYC).", "r²SCAN single point, 3 runs (24 atoms): from 14 s (72 k-points) to 27 s (36 k-points, spin-polarised) on 16 vCPUs, summing to 68 s.", "r²SCAN single point (24 atoms, 8 k-points): 9 s on 4 vCPUs (AMD EPYC).", "r²SCAN relaxation, 3 runs (24 atoms): from 13 s (36 k-points, 9 steps) to 27 s (128 k-points, 2 steps) on 16 vCPUs (AMD EPYC), summing to 53 s.", "B3LYP relaxation, 2 runs (24 atoms): 48 s (8 k-points, 2 steps) and 7.4 min (12 k-points, 25 steps) on 16 vCPUs (Intel Xeon).", "r²SCAN single point with band energies, 2 runs (24 atoms, 18 k-points): 17 s (bands at 96 k-points) and 27 s (bands at 52 k-points) on 16 vCPUs (AMD EPYC).", "B3LYP single point with band energies (24 atoms, 12 k-points, bands at 2 k-points): 19 s on 32 vCPUs (AMD EPYC).", "Together these used 3.1 vCPU-hours."]}}